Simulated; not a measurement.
{"formula": "KCuPO4", "space_group": "Cmce", "property": "magnetic ordering temperature, exchange couplings and magnons", "method": {"name": "r²SCAN+U (U = 3 eV on Cu) fit to collinear orders' energies, with a classical Monte Carlo", "program": "The DFT code and UppASD 6.0.2", "known_error": "Our tests had too few crystals with such spins to give its error."}, "notes": ["These values belong to the calculated collinear order, which may well not be the real one, and another order would have others.", "The couplings are from the energies of collinear orders, with the relaxed crystal held. 12 runs were made, in cells of up to 56 atoms. The k-meshes have 12 to 24 points.", "The magnons are from linear spin-wave theory without anisotropy.", "Without a U, this fit gave KCuF₃ five times its measured temperature, so with spins on Cu its temperatures may be far too high.", "The Curie–Weiss temperature is much rougher than an ordering temperature, and can have the wrong sign where couplings compete.", "A coupling's neighbours are the number of such pairs that an atom of its first site has, on average.", "With the same couplings, quantum spins S would have mean-field and Curie–Weiss temperatures (S + 1)/S times as large as these classical ones.", "With a U the couplings and magnons may still be too strong. Classical spins order too low, which can hide that in the temperature.", "The remaining notes are on the crystal's structure and ground state.", "In our tests on ten oxides and oxychlorides of divalent Cu, the gap in r²SCAN with a U missed measured ones by 0.4 eV on average, and was from 1.0 too narrow to 0.4 too wide.", "r²SCAN+U can choose the wrong magnetic order, or give one to a crystal that really has none."], "caution": "Some of these results are doubtful; see the notes after them.", "structure": {"cell": {"a": 7.037, "b": 6.509, "c": 17.829}, "sites": [["K", "8f", 0, 0.0159, 0.1715], ["Cu", "8c", 0.25, 0.25, 0], ["P", "8f", 0, 0.0182, 0.3941], ["O", "8f", 0, 0.0994, 0.3156], ["O", "8f", 0, 0.1988, 0.4545], ["O", "16g", 0.1815, 0.11, 0.5905]], "relaxed_in": "r²SCAN+U (U = 3 eV on Cu)", "starting_structure": "a calculated one from the Materials Cloud three-dimensional crystals database, as copied in the data set Massive Atomic Diversity"}, "values": {"neel_temperature_K": 21, "mean_field_temperature_K": 107, "curie_weiss_temperature_K": -100, "model_keeps_the_order": true, "magnon_bandwidth_meV": 57, "fastest_magnon_speed_km_per_s": 29, "slowest_magnon_speed_km_per_s": 0.88, "mean_spins_with_what_they_induce_μB": {"Cu": 1.0}, "chief_couplings": [{"pair": "Cu–Cu", "distance_Å": 3.25, "neighbours": 2, "spins": "opposed", "J_meV": -0.22}, {"pair": "Cu–Cu", "distance_Å": 3.52, "neighbours": 2, "spins": "opposed", "J_meV": -13.1}, {"pair": "Cu–Cu", "distance_Å": 4.79, "neighbours": 2, "spins": "parallel", "J_meV": 0.5}, {"pair": "Cu–Cu", "distance_Å": 4.79, "neighbours": 2, "spins": "parallel", "J_meV": 0.0}, {"pair": "Cu–Cu", "distance_Å": 6.51, "neighbours": 2, "spins": "parallel", "J_meV": -0.06}, {"pair": "Cu–Cu", "distance_Å": 8.91, "neighbours": 2, "spins": "opposed", "J_meV": 0.0}]}, "ground_state": {"method": "r²SCAN+U", "program": "dft", "energy_above_hull_meV_per_atom": 0, "magnetic_order": "antiferromagnetic"}, "notes_on_the_results": {"notes": ["They are fitted to E = −Σ J e·e over pairs of unit vectors, so a positive J favours parallel spins. There are 6 couplings, out to 8.9 Å, which take in those of longer bonds. The fit has no separate term for 2 bonds within that reach. The fit misses the energies by 0.00 meV per spin, where those energies span 27 meV per spin.", "All of one atom's couplings add up to: Cu +27.6 meV. In such a sum each counts as positive where it favours this order. In the model, parallel spins lie 27 meV per spin above this order, with the structure held.", "In the model this order is stable against every small turn, so no spiral, canting or other order lies lower.", "In one direction its order has next to no stiffness, since its layers or chains are hardly coupled or since couplings cancel, and a lone layer or chain of such spins never quite orders. So the Monte Carlo's figure is only an estimate: the temperature at which the order spreads across the finite sample that was simulated, or across one of its layers. Whether and where the real crystal orders would depend on its anisotropy and on quantum fluctuations, which are left out."]}, "run_times": {"this_property": ["r²SCAN+U single point, 11 runs (spin-polarised): from 11 s (28 atoms, 24 k-points) to 74 s (56 atoms, 12 k-points) on 16 vCPUs (AMD EPYC), summing to 5.0 min.", "r²SCAN+U single point (28 atoms, 24 k-points, spin-polarised): 28 s on 4 vCPUs (AMD EPYC).", "UppASD, classical Heisenberg Monte Carlo temperature scan with the model's ground state and spin waves (4 spins and 24 couplings per cell, supercells of some thousands of spins): 23 s on 16 vCPUs (Intel Xeon).", "Together these used 88 vCPU-minutes."]}}